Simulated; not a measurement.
{"formula": "Ac2CdRuO6", "space_group": "P2_1/c", "property": "magnetic ground state among collinear orders", "method": {"name": "r²SCAN", "program": "dft", "known_error": "On insulators without a U in our tests, it told rightly whether a magnet has a net moment or is an antiferromagnet in 124 of 135, missed measured ordered moments by 0.4 μB on average, and gave an order to 9 of 22 that really have none."}, "notes": ["The moments are spins alone, and a site's is that within a sphere whose radius is about 0.4 of its atom's shortest bond. That holds only a third to three quarters of a 4d or 5d ion's spin.", "A label such as O1 counts that element's sites, in the structure's order.", "The values with spin–orbit coupling rest on a further run, with no atom moved and the spins started along c. All the others leave it out.", "The magnetic orders were compared without spin–orbit coupling, which is strong on Ru, and can change which is lowest."], "caution": "Some of these results are doubtful; see the notes after them.", "values": {"magnetic_order": "ferromagnetic", "kind_of_order_is_decided_in_this_method": false, "net_moment_μB_per_formula_unit": 2.0, "magnetisation_T": 0.16, "site_moments_μB": {"Ru": 1.16, "O1": 0.05, "O2": 0.1, "O3": 0.04}, "with_spin_orbit": {"sizes_of_spin_moments_μB": {"Ru": 1.15}, "net_spin_moment_μB_per_formula_unit": 1.99}, "without_it_on_the_same_k_points": {"sizes_of_spin_moments_μB": {"Ru": 1.16}, "net_spin_moment_μB_per_formula_unit": 2.0}, "list_of_orders": [{"order": "parallel spins", "energy_meV_per_magnetic_atom": 0}, {"order": "spins opposed in all of the Ru–Ru pairs at 5.79 Å and none at 5.82 Å", "energy_meV_per_magnetic_atom": 0.4}, {"order": "spins opposed in none of the Ru–Ru pairs at 5.79 Å and half at 5.82 Å", "energy_meV_per_magnetic_atom": 1.1}, {"order": "spins opposed in all of the Ru–Ru pairs at 5.79 Å and half at 5.82 Å", "energy_meV_per_magnetic_atom": 1.7}]}, "structure": {"cell": {"a": 5.795, "b": 5.955, "c": 10.012, "beta": 124.46}, "sites": [["Cd", "2a", 0, 0, 0], ["Ac", "4e", 0.2624, 0.0543, 0.7518], ["Ru", "2d", 0.5, 0, 0.5], ["O", "4e", 0.1746, 0.0256, 0.2653], ["O", "4e", 0.2607, 0.6846, 0.0407], ["O", "4e", 0.3654, 0.2191, 0.0544]], "relaxed_in": "r²SCAN", "starting_structure": "a calculated one from the Alexandria database"}, "ground_state": {"method": "r²SCAN", "program": "dft", "energy_above_hull_meV_per_atom": 0}, "notes_on_the_results": {"notes": ["By their coarse meshes of k-points, the list's energies can be several meV off.", "The magnetic order is undecided, since the lowest states are too close to rank with confidence. One of them has opposed spins and no net moment, and the values are for another.", "This is the lowest state found from ten collinear starts. The list's distances and energies, per Ru, are from rougher runs with fewer k-points, on the structure relaxed from parallel spins. With the full k-points, and relaxed only where that promised a gain, the best other state lies 0.4 meV per Ru higher. The gap depends on the order: in r²SCAN and on the same k-points, another state, with opposed spins and no net moment, has a gap that is 0.18 eV wider. The list leaves out further states, from +2.3 up.", "Without a U, the gap in r²SCAN of a compound with moments on an open d shell can be several times too narrow."]}}